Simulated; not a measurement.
{"formula": "C7H5IO", "space_group": "P2_12_12_1", "property": "orbital make-up of the electronic states", "method": {"name": "r²SCAN+rVV10, with Löwdin's projections of the states", "program": "our DFT code", "known_error": "In our tests on 61 crystals, our DFT code and VASP agreed within 0.05 eV on a centre and 1 point on a share nine times in ten, but another choice of orbitals often changes a share by 10 to 60% of itself, and typically moves a centre by 0.1 eV, or by 0.3 for an early metal's d and 0.7 for a metal's p."}, "notes": ["Our DFT code projects the states on free atoms' orbitals, made orthogonal by Löwdin's method, and our own script averages over energy, so counts and shares are approximate.", "A shell's centre is the mean energy of the middle 80% of its filled states, over all its element's atoms, and its marks are the means around their 10% and 90% points. Its count includes its share of the bonds, so a formally empty shell has one too.", "Energies are from the valence-band top, and states are counted down to −12 eV. A shell may have gaps between its marks, so its centre is a mean and needn't be a level. Weight in a distant band can pull a mark far out, and the centre too.", "The shares of the highest filled and the lowest empty state are means over any states that are degenerate with them. Those within 0.3 eV can differ, since a flatter band nearby can outweigh that state.", "The rest of the states lies in shells that aren't named, such as most elements' outer s, or in no orbital, as between the atoms.", "These states are calculated without spin–orbit coupling, which would split I 5p.", "The remaining notes are on the crystal's structure and ground state.", "In a crystal of molecules, the gap in r²SCAN+rVV10 was typically 35 to 45% narrower than by G₀W₀ in our tests."], "caution": "Some of these results are doubtful; see the notes after them.", "values": {"filled_shells": {"C 2p": {"electrons_per_atom": 2.7, "centre_eV": -4.85, "lower_mark_eV": -9.5, "upper_mark_eV": -1.1}, "H 1s": {"electrons_per_atom": 0.7, "centre_eV": -5.88, "lower_mark_eV": -10.1, "upper_mark_eV": -2.4}, "O 2p": {"electrons_per_atom": 4.6, "centre_eV": -3.71, "lower_mark_eV": -6.8, "upper_mark_eV": -0.6}, "I 5p": {"electrons_per_atom": 4.9, "centre_eV": -1.54, "lower_mark_eV": -4.3, "upper_mark_eV": -0.3}}, "shares_within_0.3_eV_of_the_valence_band_top_percent": {"I 5p": 68, "C 2p": 25, "O 2p": 5, "H 1s": 1, "the rest": 1}, "shares_within_0.3_eV_of_the_conduction_band_bottom_percent": {"C 2p": 74, "O 2p": 19, "I 5p": 3, "the rest": 4}, "shares_of_the_highest_filled_state_percent": {"I 5p": 74, "C 2p": 20, "O 2p": 5, "H 1s": 1, "the rest": 1}, "shares_of_the_lowest_empty_state_percent": {"C 2p": 74, "O 2p": 18, "I 5p": 5, "the rest": 4}}, "structure": {"cell": {"a": 4.031, "b": 11.206, "c": 14.6}, "sites": [["C", "4a", 0.0468, 0.0382, 0.4006], ["C", "4a", 0.0562, 0.0589, 0.5645], ["C", "4a", 0.1352, 0.455, 0.9264], ["C", "4a", 0.1407, 0.4345, 0.0917], ["C", "4a", 0.1444, 0.1008, 0.4784], ["C", "4a", 0.2324, 0.3942, 0.0058], ["C", "4a", 0.238, 0.4067, 0.8374], ["H", "4a", 0.1193, 0.0719, 0.3338], ["H", "4a", 0.1184, 0.4471, 0.7767], ["H", "4a", 0.1178, 0.6855, 0.4976], ["H", "4a", 0.2147, 0.3852, 0.1521], ["H", "4a", 0.2086, 0.8188, 0.9714], ["O", "4a", 0.0606, 0.6738, 0.3285], ["I", "4a", 0.2179, 0.1602, 0.6777]], "relaxed_in": "r²SCAN+rVV10", "starting_structure": "a measured one from the Crystallography Open Database"}, "ground_state": {"method": "r²SCAN+rVV10", "program": "our DFT code", "energy_above_hull_meV_per_atom": 252, "magnetic_order": "none"}, "notes_on_the_results": {"notes": ["What a shell has below the lowest energy that is counted, as in the 2s bands of N, O and F, is left out, so its count can be short. That limit may run through a band here, so the marks and centres of H 1s may depend on it.", "The remaining notes are on the crystal's structure and ground state.", "Its volume ends 6% smaller than in the measured structure from which it began. The calculation leaves out thermal and zero-point expansion."]}, "run_times": {"this_property": ["Our DFT code, r²SCAN+rVV10 single point with density of states (56 atoms, 54 k-points, 280-point k-mesh for the density of states): 6.1 min on 16 vCPUs (Intel Xeon)."]}}